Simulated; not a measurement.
{"formula": "Ag3BiF6", "space_group": "P2_1/c", "property": "Bader charges", "method": {"name": "r²SCAN, with Bader's analysis of the density", "program": "our DFT code", "known_error": "In our tests on over 100 crystals, our DFT code's and VASP's mean charges of an element differed by 0.01 e in the median, and by about 0.3 e at most, in perchlorates, where our DFT code's match a calculation with all the electrons."}, "notes": ["A Bader charge is not an oxidation state: in a salt it's usually smaller, and in an alloy it also counts how the atoms share the space.", "Our own script averages the atoms' charges, and gives any maximum of the density on a bond between two like atoms of a non-metal or metalloid to those atoms.", "The values leave out spin–orbit coupling.", "The remaining notes are on the crystal's structure and ground state.", "r²SCAN puts Cu's and Ag's filled d levels too high, so such a compound's gap is typically 1 to 2 eV too narrow, and can close.", "With spin–orbit coupling a gap in r²SCAN is usually too narrow, so it needn't be nearer the real one than the gap without."], "values": {"mean_charges_e": {"Ag": 0.78, "Bi": 2.22, "F": -0.76}, "mean_basin_volumes_Å3": {"Ag": 19.2, "Bi": 17.0, "F": 14.1}}, "structure": {"cell": {"a": 5.985, "b": 6.284, "c": 9.808, "beta": 120.28}, "sites": [["Ag", "2a", 0, 0, 0], ["Ag", "4e", 0.1993, 0.076, 0.7382], ["Bi", "2d", 0.5, 0, 0.5], ["F", "4e", 0.1308, 0.1731, 0.4415], ["F", "4e", 0.2355, 0.7141, 0.4044], ["F", "4e", 0.4152, 0.0912, 0.2545]], "relaxed_in": "r²SCAN", "starting_structure": "a calculated one from the Alexandria database"}, "ground_state": {"method": "r²SCAN", "program": "our DFT code", "energy_above_hull_meV_per_atom": 55, "magnetic_order": "none"}, "run_times": {"this_property": ["Our DFT code, r²SCAN single point with Bader charges (20 atoms, 120 k-points): 12 s on 16 vCPUs (AMD EPYC)."]}}